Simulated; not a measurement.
{"formula": "Fe2VGa", "space_group": "P4/mmm", "property": "magnetic ground state among collinear orders", "method": {"name": "r²SCAN", "program": "dft", "known_error": "On metals of V to Ni other than oxides and halides in our tests, it told rightly whether a magnet has a net moment or is an antiferromagnet in 82 of 96, made strong magnets' net moments 14% too large on average, and gave moments to 13 of 22 that have no magnetic order. Its competing phases and elements may have used any of our builds. Put on one zero, their energies agreed within 0.13 meV per atom in nine of ten, but about one magnetic run in fifty ended in another state."}, "notes": ["The moments are spins alone, and a site's is that within a sphere whose radius is about 0.4 of its atom's shortest bond.", "r²SCAN puts the magnetic metals Cr, Fe and Co too low in energy beside many of their compounds, so one that has been made can seem unstable, most of all where that element is among its competing phases.", "Plain r²SCAN's moments in the antiferromagnetic metals that we tested were about right where the measured ones are large, but 1 to 2 μB too high where those are about 2 μB or less. Plain r²SCAN also gives moments, small or large, to many metals that have no magnetic order."], "caution": "Some of these results are doubtful; see the notes after them.", "structure": {"cell": {"a": 2.927, "c": 5.628}, "sites": [["Fe", "2g", 0, 0, 0.2438], ["V", "1c", 0.5, 0.5, 0], ["Ga", "1d", 0.5, 0.5, 0.5]], "relaxed_in": "r²SCAN", "starting_structure": "a calculated one from the Open Quantum Materials Database"}, "values": {"magnetic_order": "antiferromagnetic", "kind_of_order_is_decided_in_this_method": true, "net_moment_μB_per_formula_unit": 0.0, "site_moments_μB": {"Fe": [1.79, -1.79]}, "list_of_orders": [{"order": "the ground state's order (spins opposed in none of the Fe–Fe pairs at 2.74 Å, all at 2.88 Å and half at 2.93 Å)", "energy_meV_per_magnetic_atom": -116}, {"order": "spins opposed in all of the Fe–Fe pairs at 2.74 Å, all at 2.88 Å and none at 2.93 Å", "energy_meV_per_magnetic_atom": -67}, {"order": "spins opposed in all of the Fe–V pairs at 2.48 Å, none of the Fe–Fe pairs at 2.74 Å, all at 2.88 Å and none at 2.93 Å (1.0 μB on V)", "energy_meV_per_magnetic_atom": -61}, {"order": "Fe opposed to V (spins opposed in all of the Fe–V pairs at 2.48 Å, none of the Fe–Fe pairs at 2.74 Å, none at 2.88 Å and none at 2.93 Å) (2.2 μB on Fe and 1.1 μB on V)", "energy_meV_per_magnetic_atom": 0}]}, "ground_state": {"method": "r²SCAN", "program": "dft", "energy_above_hull_meV_per_atom": 88}, "notes_on_the_results": {"notes": ["By their coarse meshes of k-points, the list's energies can be several meV off.", "Another structure of this formula, one from the Materials Project in space group Fm-3m, lies 70 meV per atom below the crystal.", "Spins are parallel out to 2.74 Å, and opposed in all of the Fe–Fe pairs at 2.88 Å and in half at 2.93 Å. The spins form (101) layers 1.3 Å apart, two up and two down.", "This is the lowest state found from 30 collinear starts. The list's distances and energies, per Fe, are from rougher runs with fewer k-points, on one structure close to the final one. With the two compared states relaxed and with the full k-points, this state lies 105 meV per Fe below the state without moments. The list leaves out further states, from −55 up.", "In its magnetic order, a distortion strains the crystal by up to 1.9%, which is averaged out in the structure that is given."]}}